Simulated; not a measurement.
{"formula": "Ba4RhSbO8", "space_group": "Cmmm", "property": "band gap", "method": {"name": "HSE06, without phonons or spin–orbit coupling, but for the values that name the coupling", "program": "dft"}, "notes": ["HSE06's band edges were sought on its k-mesh, at points where the ground state's bands lie at or near their edges, and where its own levels pointed to a narrower gap. So a place that symmetry doesn't fix is usually taken from those bands, and is only rough.", "The change that spin–orbit coupling makes to the gap is from HSE06 made self-consistent with it.", "Coordinates of k are in the reciprocal axes of the conventional cell."], "structure": {"cell": {"a": 5.76, "b": 13.321, "c": 5.76}, "sites": [["Ba", "4i", 0, 0.3535, 0], ["Ba", "4j", 0, 0.144, 0.5], ["Rh", "2a", 0, 0, 0], ["Sb", "2c", 0.5, 0, 0.5], ["O", "4i", 0, 0.158, 0], ["O", "4j", 0, 0.3509, 0.5], ["O", "8o", 0.2535, 0, 0.2576]], "relaxed_in": "r²SCAN", "starting_structure": "a guess, made by putting other elements into another crystal's structure, and relaxing or resizing it with learned potentials"}, "values": {"band_gap_eV": 1.85, "gap_type": "indirect", "valence_top_at": "zone-boundary point k = (0, 1, 0)", "conduction_bottom_at": "near k = (0.49, 0.01, 0.5)", "least_direct_gap_eV": 2.15, "least_direct_gap_at": "zone-boundary point k = (0.5, 0.5, 0.5)", "band_gap_with_spin_orbit_eV": 1.84, "least_direct_gap_with_spin_orbit_eV": 2.11}, "ground_state": {"method": "r²SCAN", "program": "dft", "energy_above_hull_meV_per_atom": 0, "band_gap_eV": 0.51, "band_gap_with_spin_orbit_eV": 0.49, "magnetic_order": "none"}, "notes_on_the_results": {"on_the_method": {"known_error": "In our tests on 13 compounds of Ru, Rh or Os without moments, to which it gave under 2.3 eV, HSE06's gap was always wider than the measured one, by 0.35 eV on average."}}, "run_times": {"this_property": ["HSE06 single point with band energies, 2 runs (14 atoms): 16 s (3×3×3 k-mesh, bands at 3 k-points) and 37 s (90 k-points, bands at 6 k-points) on 16 vCPUs (AMD EPYC).", "HSE06+SOC single point with band energies (14 atoms, 3×3×3 k-mesh, bands at 3 k-points): 1.7 min on 16 vCPUs (AMD EPYC).", "Together these used 41 vCPU-minutes."]}}